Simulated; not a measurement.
{"material": "amorphous SiO₂/largely crystalline HfO₂ with an oxide layer of 75% Tm and 25% In", "family": "dipole layers between amorphous silica and largely crystalline hafnia", "design": {"dopant": "Tm", "codopant": "In", "share": 25}, "added_cations_1e14_per_cm2": {"In": 1.81, "Tm": 5.44}, "method": "Learned potentials made this structure. NEP89 quenched the two films, and PET-MAD relaxed them, and then, with every mass set to 25 u, melted the middle of the stack at 5000 K, held it at 3200 K for 4.5 ps, cooled it to 1400 K in 9 ps and then to 100 K, and relaxed it. r²SCAN in our DFT code at 500 eV (PAW, Γ point, dipole correction) then relaxed it for up to 12 steps, towards 0.12 eV/Å. Atoms tagged 0 stayed where the potentials put them, and those tagged 2 moved as one body. The undoped stacks' and crystalline oxides' values were calculated beforehand in our DFT code, with the same PAW files. A threshold shift is the vacuum step of a blank, which is the same stack with a layer of HfO₂, less this stack's. The learned potential is poor for open 4f shells, so it melted Lu in place of Tm, and only the DFT relaxation tells the two apart. There Tm is trivalent, with its 4f electrons held in the core, so their levels are left out of the gap.", "check_against_measurements": "This method missed its check: for six elements, differences between mean shifts were 0.32 V off, where 0.25 was allowed and predicting no change gives 0.44. That supports a large change's direction, and not its size. The other quantities are unchecked. No measured shift was compared for In. No measured shift was compared for Tm.", "limits": "There is no silicon channel, gate metal or fixed charge, and the layer was put at the interface by hand. The potentials have no explicit long-range electrostatics. PET-MAD's energies favour large dipoles more than r²SCAN's do, so it probably exaggerates differences between layers. The slab's free faces can set its gap. The melt's height is fixed by an assumed volume for each oxide, which the added thickness mostly repeats.", "note": "This is one small glass. Its step scatters from glass to glass by 0.6 to 1.2 V, depending on the layer, so only the mean of many is a prediction. A state's shares are as our DFT code divides it among the atoms, and another division would give other shares.", "caution": "Some of these results are doubtful; see the notes after them.", "zero_of_the_shifts": "The blank only adds HfO₂ to HfO₂, which should shift nothing, yet its vacuum step lies 0.26 ± 0.05 V from that of the stack with no layer, for an unknown cause. So the zero of these shifts is unsure by about that much, and those from the blank were mostly more negative than the measured ones. This layer's mean shift is negative from the blank and positive from the stack with no layer, so the calculation doesn't show which way it moves a threshold.", "threshold_shift_of_all_cells_V": {"mean": -0.171, "standard_error": 0.075, "cells": 128, "mean_from_the_stack_with_no_layer": 0.094}, "r2SCAN": {"vacuum_step_hafnia_less_silica_eV": 0.435, "slab_gap_eV": 2.145, "highest_filled_state_shares": {"O": 0.95, "Si": 0.0, "Hf": 0.04, "Tm": 0.0, "In": 0.0}, "lowest_empty_state_shares": {"O": 0.41, "Si": 0.59, "Hf": 0.0, "Tm": 0.0, "In": 0.0}, "threshold_shift_V": -1.169, "largest_force_left_eV_per_angstrom": 0.414, "dopants": {"In": {"effective_coordination_number": 3.8, "oxygen_bond_angstrom": 2.062, "share_of_its_oxygens_on_Si": 0.57, "share_of_its_oxygens_on_Hf": 0.43}, "Tm": {"effective_coordination_number": 4.77, "oxygen_bond_angstrom": 2.202, "share_of_its_oxygens_on_Si": 0.57, "share_of_its_oxygens_on_Hf": 0.43}}, "Si_O_Si_bridges": 39, "oxygens_on_one_Si": 17, "O_O_bonds": 0}, "structure_from_the_learned_potentials": {"cell_angstrom": [10.5, 10.5, 29.0], "elements": "O O Si O O O O O O O Si O O O Si Si O O Si Si O O Si Si O O Si O Si Si O Si Si Si Si Si O Si Si O Si O Si O O O O O Si O O O O O O Si O O O O O O O Si O O Si O O O O O O Hf Hf Hf O O O Hf O O O O O Hf O O O Hf Hf Hf O O O Hf O O O O O Hf O O O O O O O Hf O O O O Hf O Hf O O Hf Hf O O O Hf O O O O O Hf O Hf Hf Hf Hf O Hf O O O Hf O Hf Tm Tm O Tm In Tm In O O Tm Tm O O O O O O O O O", "tags": "10100010110100101111011010000011100011111111101011110000100000100001011122112221211122111112122221211212212122121111121221112222222111121112222111111111111111111111", "positions_angstrom": [[8.596, 8.965, 9.968], [10.096, 2.97, 6.072], [2.826, 0.538, 13.473], [10.276, 7.886, 8.195], [8.275, 9.634, 7.552], [0.673, 5.413, 7.314], [7.423, 5.542, 13.676], [6.567, 9.819, 5.407], [1.238, 6.362, 9.76], [3.06, 3.861, 16.476], [7.968, 6.648, 6.421], [7.717, 9.089, 14.821], [10.433, 0.871, 7.617], [6.603, 4.826, 8.413], [6.545, 9.213, 15.918], [10.237, 1.318, 6.062], [1.923, 7.362, 20.072], [9.476, 6.808, 15.944], [8.774, 1.735, 12.021], [3.991, 3.973, 15.142], [8.426, 7.992, 5.565], [5.213, 8.408, 15.495], [8.229, 4.586, 12.562], [3.906, 7.888, 7.971], [0.615, 3.921, 10.702], [9.047, 0.356, 5.438], [1.273, 0.52, 8.448], [5.052, 3.951, 6.592], [8.095, 9.594, 5.939], [8.754, 8.41, 8.504], [4.057, 7.855, 12.012], [5.141, 7.867, 10.833], [4.209, 3.496, 9.82], [2.573, 0.771, 5.908], [4.541, 2.48, 7.042], [5.128, 10.182, 6.072], [2.479, 9.403, 13.508], [1.661, 5.166, 10.764], [7.94, 9.212, 11.434], [1.795, 1.501, 14.271], [6.54, 5.093, 10.062], [6.346, 8.866, 11.208], [4.805, 1.137, 15.503], [7.841, 5.048, 10.984], [1.91, 5.508, 12.253], [2.347, 10.496, 7.343], [7.724, 2.976, 12.49], [4.578, 6.407, 7.822], [10.494, 2.856, 9.649], [9.75, 4.765, 12.93], [5.727, 6.441, 10.36], [9.455, 2.012, 10.562], [7.896, 7.128, 7.99], [5.435, 1.147, 6.754], [3.135, 2.264, 6.246], [9.962, 4.317, 7.034], [7.997, 0.299, 11.867], [4.354, 2.448, 8.649], [2.32, 7.533, 7.732], [6.473, 6.124, 6.064], [8.878, 5.3, 6.311], [1.109, 0.936, 5.227], [4.171, 8.408, 9.539], [0.96, 6.769, 8.208], [9.624, 3.639, 8.481], [4.681, 8.892, 6.957], [5.628, 5.337, 7.215], [2.99, 4.429, 9.971], [3.78, 10.468, 5.148], [8.762, 8.197, 12.344], [4.371, 0.694, 14.008], [1.338, 2.054, 9.135], [5.802, 5.621, 21.841], [7.057, 2.119, 23.422], [8.564, 3.783, 18.285], [6.139, 2.049, 19.715], [8.525, 5.623, 22.028], [5.803, 2.119, 21.84], [5.765, 0.37, 23.797], [3.443, 3.785, 18.472], [5.763, 7.376, 23.797], [9.895, 5.542, 18.088], [2.152, 9.092, 18.173], [1.932, 3.938, 19.812], [0.51, 3.871, 23.789], [9.641, 7.371, 22.316], [2.126, 2.009, 18.146], [9.876, 3.906, 20.164], [4.692, 3.918, 20.203], [3.311, 7.415, 18.626], [0.766, 5.769, 16.246], [7.059, 9.118, 23.422], [9.852, 8.951, 18.21], [3.277, 2.122, 22.037], [5.805, 9.116, 21.839], [9.64, 3.871, 22.314], [0.511, 0.37, 23.79], [9.841, 7.262, 20.083], [8.527, 9.12, 22.029], [4.667, 2.142, 18.378], [1.895, 5.935, 17.974], [4.389, 7.374, 22.327], [1.31, 9.956, 9.629], [8.206, 7.369, 23.846], [2.952, 3.871, 23.849], [4.66, 7.338, 20.215], [5.764, 3.873, 23.798], [3.157, 3.792, 13.822], [8.204, 3.871, 23.841], [1.802, 9.12, 23.422], [1.934, 0.349, 19.98], [0.509, 7.371, 23.79], [7.195, 7.365, 19.613], [9.943, 0.414, 20.092], [5.981, 5.6, 19.657], [7.254, 8.907, 17.411], [0.786, 2.129, 19.745], [0.553, 5.615, 21.833], [7.285, 5.57, 17.728], [1.803, 5.619, 23.421], [7.058, 5.621, 23.422], [7.177, 0.191, 19.728], [4.685, 0.339, 20.197], [7.462, 2.097, 18.156], [9.64, 0.372, 22.317], [3.275, 9.124, 22.037], [2.951, 0.372, 23.852], [3.275, 5.623, 22.035], [0.55, 2.119, 21.835], [8.206, 0.37, 23.844], [4.391, 0.372, 22.328], [4.63, 9.059, 18.299], [8.678, 7.308, 18.185], [0.752, 9.131, 19.7], [6.034, 9.084, 19.713], [4.391, 3.873, 22.325], [7.187, 3.945, 19.804], [3.411, 0.311, 18.518], [4.487, 5.632, 18.281], [0.552, 9.116, 21.835], [8.523, 2.12, 22.028], [1.804, 2.12, 23.421], [2.949, 7.371, 23.85], [0.692, 5.627, 19.73], [3.65, 7.662, 14.258], [2.471, 9.34, 11.264], [9.712, 1.748, 13.323], [8.284, 1.633, 15.032], [8.634, 7.373, 14.158], [8.79, 0.379, 18.198], [6.793, 4.934, 15.711], [0.577, 3.944, 15.447], [5.163, 2.759, 15.408], [1.054, 1.969, 16.25], [1.082, 3.634, 13.356], [8.193, 3.503, 16.067], [3.624, 0.641, 16.466], [10.099, 2.382, 18.129], [2.846, 0.775, 11.85], [5.546, 3.831, 10.568], [6.293, 0.428, 15.833], [2.041, 6.776, 15.232], [4.882, 5.361, 15.142], [9.684, 0.816, 16.189]]}, "structure_after_r2SCAN": {"cell_angstrom": [10.5, 10.5, 29.0], "elements": "O O Si O O O O O O O Si O O O Si Si O O Si Si O O Si Si O O Si O Si Si O Si Si Si Si Si O Si Si O Si O Si O O O O O Si O O O O O O Si O O O O O O O Si O O Si O O O O O O Hf Hf Hf O O O Hf O O O O O Hf O O O Hf Hf Hf O O O Hf O O O O O Hf O O O O O O O Hf O O O O Hf O Hf O O Hf Hf O O O Hf O O O O O Hf O Hf Hf Hf Hf O Hf O O O Hf O Hf Tm Tm O Tm In Tm In O O Tm Tm O O O O O O O O O", "tags": "10100010110100101111011010000011100011111111101011110000100000100001011122112221211122111112122221211212212122121111121221112222222111121112222111111111111111111111", "positions_angstrom": [[8.573, 8.943, 9.957], [10.096, 2.97, 6.072], [2.339, -0.104, 13.189], [10.276, 7.886, 8.195], [8.275, 9.634, 7.552], [0.673, 5.413, 7.314], [7.279, 5.495, 13.43], [6.567, 9.819, 5.407], [1.245, 6.417, 9.774], [2.857, 3.356, 16.011], [7.968, 6.648, 6.421], [7.036, 8.666, 14.498], [10.433, 0.871, 7.617], [6.603, 4.826, 8.413], [5.933, 8.618, 15.671], [10.237, 1.318, 6.062], [1.405, 6.814, 19.606], [8.945, 6.348, 15.71], [8.563, 1.718, 11.971], [3.711, 3.383, 14.649], [8.426, 7.992, 5.565], [4.706, 7.662, 15.26], [8.148, 4.513, 12.432], [3.906, 7.888, 7.971], [0.694, 3.976, 10.71], [9.047, 0.356, 5.438], [1.273, 0.52, 8.448], [5.052, 3.951, 6.592], [8.095, 9.594, 5.939], [8.754, 8.41, 8.504], [3.966, 7.736, 11.904], [5.091, 7.851, 10.806], [4.211, 3.49, 9.835], [2.573, 0.771, 5.908], [4.541, 2.48, 7.042], [5.128, 10.182, 6.072], [1.902, 8.796, 13.226], [1.744, 5.217, 10.778], [7.851, 9.235, 11.38], [1.335, 0.929, 13.936], [6.544, 5.111, 10.034], [6.288, 8.841, 11.172], [4.22, 0.521, 15.184], [7.901, 5.056, 10.861], [2.059, 5.849, 12.157], [2.347, 10.496, 7.343], [7.518, 2.972, 12.269], [4.578, 6.407, 7.822], [10.513, 2.893, 9.679], [9.667, 4.562, 12.857], [5.723, 6.446, 10.316], [9.526, 2.074, 10.674], [7.896, 7.128, 7.99], [5.435, 1.147, 6.754], [3.135, 2.264, 6.246], [9.962, 4.317, 7.034], [7.769, 0.342, 11.649], [4.354, 2.448, 8.649], [2.32, 7.533, 7.732], [6.473, 6.124, 6.064], [8.878, 5.3, 6.311], [1.109, 0.936, 5.227], [4.141, 8.395, 9.505], [0.96, 6.769, 8.208], [9.624, 3.639, 8.481], [4.681, 8.892, 6.957], [5.628, 5.337, 7.215], [3.03, 4.488, 9.935], [3.78, 10.468, 5.148], [8.744, 8.347, 12.34], [3.889, -0.039, 13.71], [1.332, 2.035, 9.179], [5.278, 5.088, 21.412], [6.533, 1.586, 22.993], [8.053, 3.266, 17.89], [5.582, 1.545, 19.254], [8.002, 5.09, 21.598], [5.279, 1.587, 21.411], [5.241, -0.163, 23.368], [2.917, 3.287, 18.008], [5.24, 6.843, 23.368], [9.396, 5.003, 17.718], [1.614, 8.563, 17.745], [1.418, 3.392, 19.43], [-0.014, 3.339, 23.36], [9.118, 6.838, 21.886], [1.571, 1.535, 17.723], [9.35, 3.364, 19.738], [4.165, 3.385, 19.739], [2.802, 6.882, 18.176], [0.214, 5.182, 15.93], [6.536, 8.585, 22.993], [9.341, 8.44, 17.811], [2.754, 1.589, 21.607], [5.282, 8.584, 21.41], [9.116, 3.338, 21.885], [-0.013, -0.162, 23.36], [9.337, 6.737, 19.685], [8.003, 8.588, 21.599], [4.127, 1.601, 17.917], [1.428, 5.263, 17.582], [3.866, 6.841, 21.898], [1.136, 9.818, 9.461], [7.683, 6.837, 23.416], [2.428, 3.339, 23.42], [4.122, 6.827, 19.773], [5.24, 3.341, 23.368], [2.816, 3.255, 13.326], [7.681, 3.338, 23.412], [1.278, 8.587, 22.993], [1.401, -0.166, 19.549], [-0.014, 6.838, 23.36], [6.672, 6.861, 19.32], [9.415, -0.123, 19.694], [5.457, 5.098, 19.247], [6.723, 8.333, 17.12], [0.254, 1.613, 19.334], [0.029, 5.082, 21.404], [6.782, 5.151, 17.412], [1.28, 5.086, 22.992], [6.535, 5.088, 22.993], [6.614, -0.284, 19.308], [4.142, -0.174, 19.77], [6.902, 1.596, 17.582], [9.117, -0.161, 21.887], [2.751, 8.591, 21.607], [2.427, -0.161, 23.422], [2.752, 5.09, 21.606], [0.026, 1.586, 21.405], [7.683, -0.163, 23.415], [3.867, -0.161, 21.899], [4.094, 8.556, 17.877], [8.177, 6.799, 17.907], [0.24, 8.6, 19.285], [5.497, 8.569, 19.298], [3.868, 3.341, 21.896], [6.653, 3.401, 19.356], [2.861, -0.206, 18.114], [4.004, 5.144, 17.85], [0.028, 8.584, 21.405], [7.999, 1.588, 21.599], [1.28, 1.588, 22.992], [2.426, 6.839, 23.421], [0.213, 5.06, 19.336], [3.108, 6.986, 13.878], [2.085, 8.731, 11.017], [9.303, 1.615, 13.378], [7.457, 1.326, 14.972], [8.462, 7.318, 14.006], [8.224, -0.173, 17.847], [6.476, 4.848, 15.35], [0.252, 3.314, 15.241], [4.778, 2.067, 14.897], [0.403, 1.243, 15.897], [0.699, 2.98, 13.187], [7.756, 3.27, 15.723], [2.937, 0.145, 16.064], [9.53, 1.8, 17.732], [2.409, 0.179, 11.607], [5.55, 3.858, 10.555], [5.608, -0.21, 15.713], [1.48, 6.273, 15.013], [4.612, 4.75, 14.538], [8.949, 0.266, 15.811]]}, "notes_on_the_results": {"known_limit": "Where our DFT code holds a lanthanide's 4f shell in the core, it uses pslibrary's PAW files with an added f projector. That projector was set by agreement with VASP, so a repeat in VASP isn't wholly independent. "}, "run_times": ["melt and quench of 2 cells with the learned potential PET-MAD, 64 runs (164 atoms): 2,062 to 6,628 s each on 4 vCPUs (AMD EPYC, Intel Xeon).", "r²SCAN relaxation in our DFT code, 128 runs (164 atoms): 166 to 1,168 s each on 16 vCPUs (AMD EPYC, Intel Xeon).", "HSE06 single point in our DFT code, 4 runs (164 atoms): 522 to 1,091 s each on 16 vCPUs (AMD EPYC, Intel Xeon)."]}